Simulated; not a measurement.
{"formula": "Hf4FeIr3", "space_group": "I4/mmm", "property": "relaxed structure and formation energy", "method": {"name": "r²SCAN", "program": "dft", "known_error": "On magnetic metals in our tests, it missed measured formation enthalpies by 0.08 eV per atom and volumes by 2% on average. Its competing phases and elements may have used any of our builds. Put on one zero, their energies agreed within 0.13 meV per atom in nine of ten, but about one magnetic run in fifty ended in another state."}, "notes": ["A learned potential took the relaxation's first steps, and DFT finished it. No distortion of lower symmetry was looked for, except any that an order of spins or orbitals brings, so the crystal may be unstable against one.", "The values with spin–orbit coupling rest on a further run, with no atom moved and the spins started along c. All the others leave it out.", "The hull is built from a list of measured and predicted phases of these elements, in the same method. Most of those were relaxed by a learned potential and then loosely by DFT, which in a few left the potential's cell as it was.", "In our tests the cohesive energies of 22 transition metals missed by 0.4 eV per atom on average, and a compound carries its elements' errors in proportion.", "The states at the Fermi level are averaged over about 0.1 eV.", "A label such as Ir1 counts that element's sites, in the structure's order.", "The formation energy is relative to hcp Hf, ferromagnetic bcc Fe and fcc Ir.", "Our list of phases has no other structure of this formula, so none was compared.", "r²SCAN puts the magnetic metals Cr, Fe and Co too low in energy beside many of their compounds, so one that has been made can seem unstable, most of all where that element is among its competing phases. In our tests, the formation energies of CoSb, Co₂P, Zr₂Co, HfCo₂, FeGe, FeSi and Cr₃Si lay about 0.1 to 0.2 eV per atom above measured ones, but those of Pt's alloys with Cr or Fe (CrPt₃, FePt, FePt₃ and Fe₃Pt) lay about as far below.", "r²SCAN can give a metal moments that are too large, or that the real one lacks, and can choose the wrong order."], "caution": "Some of these results are doubtful; see the notes after them.", "structure": {"cell": {"a": 4.623, "c": 12.8}, "sites": [["Hf", "8g", 0, 0.5, 0.1237], ["Fe", "2a", 0, 0, 0], ["Ir", "2b", 0, 0, 0.5], ["Ir", "4e", 0, 0, 0.247]], "relaxed_in": "r²SCAN", "before_relaxation": {"source": "a calculated one from the Alexandria database", "space_group": "I4/mmm", "cell": {"a": 4.605, "c": 13.041}, "sites": [["Hf", "8g", 0, 0.5, 0.1231], ["Fe", "2a", 0, 0, 0], ["Ir", "2b", 0, 0, 0.5], ["Ir", "4e", 0, 0, 0.2424]]}}, "values": {"formation_energy_eV_per_atom": -0.812, "energy_above_hull_meV_per_atom": 46, "cohesive_energy_eV_per_atom": 7.25, "band_gap_eV": 0.0, "states_at_fermi_level_per_eV_per_atom": 0.52, "unenhanced_sommerfeld_coefficient_mJ_per_K2_per_mol_of_atoms": 1.22, "density_g_per_cm3": 16.35, "volume_Å3_per_atom": 17.09, "magnetic_order": "ferromagnetic", "kind_of_order_is_decided_in_this_method": false, "net_moment_μB_per_formula_unit": 1.86, "formation_energy_with_spin_orbit_eV_per_atom": -0.82, "band_gap_with_spin_orbit_eV": 0.0, "states_at_fermi_level_with_spin_orbit_per_eV_per_atom": 0.52, "dimensions_of_bonding": 3, "is_polar": false, "nearest_neighbours_Å": {"Hf–Fe": 2.8, "Hf–Ir": 2.8}, "neighbours": {"Hf": "6 Ir (4 at 2.80 and 2 at 2.84 Å), 2 Fe at 2.80 Å and 6 Hf (1 at 3.17, 1 at 3.23 and 4 at 3.27 Å)", "Fe": "8 Hf at 2.80 Å and 6 Ir (2 at 3.16 and 4 at 3.27 Å)", "Ir1": "8 Hf at 2.80 Å, 2 Ir at 3.24 Å and 4 Fe at 3.27 Å", "Ir2": "8 Hf (4 at 2.80 and 4 at 2.84 Å), 1 Fe at 3.16 Å and 5 Ir (1 at 3.24 and 4 at 3.27 Å)"}, "lowest_mixture_of_other_formulas": [{"formula": "HfIr", "space_group": "Cmcm", "share_of_atoms": 0.625, "formation_energy_eV_per_atom": -1.053, "structure_is_by_analogy": true}, {"formula": "HfFe2", "space_group": "Fd-3m", "share_of_atoms": 0.188, "formation_energy_eV_per_atom": -0.256, "structure_is_from": "the Materials Project"}, {"formula": "Hf2Ir", "space_group": "Pnma", "share_of_atoms": 0.188, "formation_energy_eV_per_atom": -0.812, "structure_is_from": "OQMD"}], "energy_above_that_mixture_meV_per_atom": 46}, "notes_on_the_results": {"notes": ["The magnetic order is undecided, since the lowest states are too close to rank with confidence."]}, "run_times": {"relaxation_and_ground_state": ["The learned potential PET-OMat, first guess at the structure, which DFT may not use (8 atoms): 8 s on 4 vCPUs (AMD EPYC).", "r²SCAN single point, 12 runs: from 15 s (8 atoms, 243 k-points, light settings) to 2.2 min (8 atoms, 800 k-points, spin-polarised) on 4 vCPUs (Intel Xeon), summing to 8.9 min.", "r²SCAN single point, 7 runs (spin-polarised): from 11 s (16 atoms, 128 k-points, light settings) to 2.4 min (32 atoms, 196 k-points) on 16 vCPUs, summing to 5.1 min.", "r²SCAN relaxation, 6 runs (spin-polarised): from 13 s (16 atoms, 128 k-points, 4 steps) to 2.5 min (32 atoms, 196 k-points, 5 steps) on 16 vCPUs, summing to 4.8 min.", "r²SCAN single point with band energies (8 atoms, 784 k-points, bands at 153 k-points, spin-polarised): 30 s on 16 vCPUs (Intel Xeon).", "r²SCAN single point with density of states (8 atoms, 147 k-points, 1,176-point k-mesh for the density of states, spin-polarised): 10 s on 16 vCPUs (AMD EPYC).", "r²SCAN+SOC single point with density of states (8 atoms, 147 k-points, 1,176-point k-mesh for the density of states): 91 s on 16 vCPUs (Intel Xeon).", "Together these used 3.8 vCPU-hours."]}}